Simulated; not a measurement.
{"subject": "Diffusion of one Al adatom on Al(111) with Cu in a quarter of its top layer", "series": ["Adatoms on Al(111) with Cu in a quarter of its top layer, in which the adatom changes", "Al adatoms on Al(111), with a solute in a quarter of its top layer, in which the solute changes"], "substrate": "The cell has Al₆₀Cu₄ and one adatom, in 11.28 × 11.28 Å at 60°, and is 22.4 Å high. It was cut from the fcc crystal (a = 3.990 Å in r²SCAN+rVV10), with close-packed rows along x, and its lowest 32 atoms are held. The added element's arrangement is a chosen model, p(2×2), and wasn't compared with others, such as mixed, clustered or misfitted ones. The clean slab was relaxed in each semilocal method, also from one random shake, which found nothing lower by over 0.02 eV. No other reconstruction was tried, whatever the real face does.", "method": {"r²SCAN+rVV10": "Plane-wave PAW in the DFT code, with a cutoff of 450 eV (the middle of a smooth one), 3 × 3 k-points centred on Γ, Gaussian smearing of 0.15 eV extrapolated to zero, and a dipole correction. Sites and saddles were run without spin, unless a test of each found a lower magnetic state. Each site and saddle is converged to 0.03 eV/Å on DFT's own forces, and each saddle's DFT curvature along its path is negative or nearly zero, unless a doubt says otherwise. Forces had an SCF tolerance of 1e-6 eV an atom, which is looser than the default. Each energy had the default, and the program's search for lower electronic states.", "PBEsol": "Converged in the same way at its own lattice constant (+0.6%), with a cutoff of 420 eV. Its points began at r²SCAN+rVV10's, and it had no search of its own for other sites or paths.", "RPBE": "Converged in the same way at its own lattice constant (+1.9%), with a cutoff of 420 eV. Its points began at r²SCAN+rVV10's, and it had no search of its own for other sites or paths.", "search": "The learned potential PET-MAD-S v1.6.0, corrected to this case's 31 r²SCAN+rVV10 points, proposed the structures. From 9 unlike places it found 4 sites and traced 7 paths between sites, and 4 exchanges with one surface atom, of which DFT followed the lowest if it came within about 0.6 eV of the hops. Every energy here is DFT's, but which sites a saddle joins, and the stability of each point in other directions, rest on that corrected potential.", "left_out": "The energies have no zero-point or thermal part, and no spin–orbit coupling. The cell is neutral, and the surface has no defects but those named."}, "known_errors": ["No measurement on a strained, capped, alloyed or partly covered metal was compared. Against 87 measured barriers on flat faces, mostly of metals, r²SCAN+rVV10's median error is 26% (0.08 eV), more often too high than too low, which misses our mark of 20%. Between cases that share an adatom or a substrate and differ by over 0.1 eV, it has the right order in 169 of 186 pairs, with a mean error of 47% of the mean difference. The measurements have errors too, and those of different laboratories sometimes differ severalfold. On the 67 that all three have, the median errors are 25% in r²SCAN+rVV10, 26% in PBEsol and 19% in RPBE.", "Against 26 measured adsorption energies of metal atoms, nearly all on metals, r²SCAN+rVV10's median error is 26% (0.53 eV; always guessing the measured median gives 15%), and it binds too strongly in 21. That misses our mark of 10%.", "A harder search from other starts, begun on another potential, was made for 24 random cases of this sort. It changed none of 31 barriers by over 0.03 eV, and 2 more had a value in only one of the searches. Rearranged structures are only met by chance, and it met one over 0.1 eV below the usual search's lowest in 1 of those cases. In one its lowest site was 1.6 eV (20%) higher.", "In 15 random cases on flat metals, two more layers with a finer k-mesh and more vacuum changed barriers by a mean of 0.01 eV (2% of their mean size) and at most 0.03 eV, and adsorption energies by a mean of 0.04 eV (1% or less of their mean size) and at most 0.14 eV. In 1 case the larger cell gave no barrier. In one more the two cells' lowest sites were unlike structures, 2.8 eV apart.", "In 11 random cases on flat metals, a wider cell changed barriers by a mean of 0.01 eV (3% of their mean size) and at most 0.07 eV, and adsorption energies by a mean of 0.04 eV (1% of their mean size) and at most 0.11 eV. In one more the two cells' lowest sites were unlike structures, 1.1 eV apart."], "meanings": "An adsorption energy is from the clean slab and the free atom, and is negative where the atom binds. A barrier for hopping is the highest saddle on the lowest route that was found from the adatom's lowest site to a copy of it, less that site's energy. A structure counts as rearranged, and not as a site, if an atom of the slab has left its place, or if the adatom lies over 2 Å below where it would touch the slab from above (by covalent radii). In an exchange the adatom takes a surface atom's place, and that atom becomes the adatom. Its barrier also counts from the lowest site.", "energies_eV": {"barrier for hopping, in the easiest direction": {"r²SCAN+rVV10": 0.698, "PBEsol": 0.815, "RPBE": 0.546}, "barrier for exchange with a surface atom": {"r²SCAN+rVV10": 0.419, "PBEsol": 0.338, "RPBE": 0.349}, "adsorption energy": {"r²SCAN+rVV10": -3.348, "PBEsol": -3.565, "RPBE": -2.81}}, "agreement_between_methods": ["The barrier for hopping spans 0.269 eV among these 3 methods, or 39% of their mean size.", "The adsorption energy spans 0.755 eV among these 3 methods, or 23% of their mean size.", "Of the easiest hop and exchange, exchange is lower in r²SCAN+rVV10, PBEsol and RPBE.", "They agree on the sign of each energy that more than one of them gives."], "rates_per_second": {"about": "At 25, 100, 250 and 400 °C, for crossing one copy of that saddle from the site that its barrier counts from, by transition-state theory with no tunnelling or recrossing. Every method takes r²SCAN+rVV10's prefactors, which treat the adatom alone, on a held slab, as a quantum harmonic oscillator. The prefactors haven't been checked against measurements, and an error of 0.1 eV in a barrier changes a rate 49-fold at 25 °C and 5.6-fold at 400 °C.", "hopping, in the easiest direction": {"prefactor": "7.7e12, 7.5e12, 7.4e12, 7.3e12 (from vibrations of 5.9, 6.1 and 7.9 THz at the site, and 5.9 and 6.7 THz across the saddle)", "r²SCAN+rVV10": "1.2e1, 2.8e3, 1.4e6, 4.4e7", "PBEsol": "1.3e-1, 7.4e1, 1.0e5, 5.8e6", "RPBE": "4.5e3, 3.2e5, 4.1e7, 6.0e8", "fastest_over_slowest": "3.5e4, 4.3e3, 3.9e2, 1.0e2"}, "exchange with a surface atom": {"prefactor": "7.7e12, 7.5e12, 7.4e12, 7.3e12 (assumed to be that for hopping in the easiest direction, so these rates may be tenfold off or more)", "r²SCAN+rVV10": "6.4e5, 1.7e7, 6.8e8, 5.3e9", "PBEsol": "1.5e7, 2.0e8, 4.1e9, 2.2e10", "RPBE": "9.7e6, 1.5e8, 3.2e9, 1.8e10", "fastest_over_slowest": "23, 12, 6, 4"}}, "routes_in_r²SCAN+rVV10": {"barrier for hopping, in the easiest direction": "Routes of this height span the whole plane. On the corrected potential one of them has 4 moves, of 1.1, 1.1, 2.3 and 2.3 Å, and advances by (5.6, 0.0) Å.", "barrier for exchange with a surface atom": "On the corrected potential the Al atom that is pushed out ends 3.7 Å from where the adatom was."}, "sites_and_saddles_in_r²SCAN+rVV10": {"lowest site": {"place": "0.5 Å from an hcp hollow (above an atom of the second layer)", "nearest_neighbours_A": "1 Cu at 2.38, 2 Al at 2.59", "height_over_the_clean_slab's_outermost_atom_A": 1.29, "most_displaced_atom_of_the_slab": "Cu, by 0.69 Å", "adatom's_Hirshfeld_moment_muB": 0.0, "change_in_the_work_function_eV": 0.0, "atoms_around_the_adatom_A": "Al 0.00 0.00 0.00; Cu -1.57 0.91 -1.55; Al 2.31 0.49 -1.06; Al 0.72 -2.25 -1.06; Al -2.10 -1.62 -1.21; Al 0.36 2.63 -1.22; Al 0.39 -0.22 -3.04"}, "saddle of the hop": {"energy_over_the_lowest_site_eV": 0.698, "place": "a bridge", "nearest_neighbours_A": "2 Al at 2.57, 1 Al at 3.01, 1 Cu at 3.22", "height_over_the_clean_slab's_outermost_atom_A": 1.99, "most_displaced_atom_of_the_slab": "Al, by 0.20 Å", "adatom's_Hirshfeld_moment_muB": 0.0, "change_in_the_work_function_eV": 0.09, "adatom's_rough_share_of_the_motion_along_the_path": 0.92, "atoms_around_the_adatom_A": "Al 0.00 0.00 0.00; Al 0.85 1.38 -2.00; Al -0.77 -1.42 -2.00; Al 2.04 -1.18 -1.86; Cu -2.03 1.17 -2.21; Al -0.67 3.74 -1.99; Al -3.57 -1.29 -1.99; Al -0.65 0.38 -4.23"}, "saddle of the exchange": {"energy_over_the_lowest_site_eV": 0.419, "nearest_neighbours_A": "1 Cu at 2.38, 1 Al at 2.54, 1 Al at 2.60", "height_over_the_clean_slab's_outermost_atom_A": 0.93, "most_displaced_atom_of_the_slab": "Al, by 1.64 Å, with its neighbours 1 Cu at 2.38, 1 Al at 2.54, 1 Al at 2.60 Å", "adatom's_Hirshfeld_moment_muB": 0.0, "change_in_the_work_function_eV": -0.02, "adatom's_rough_share_of_the_motion_along_the_path": 0.36, "atoms_around_the_adatom_A": "Al 0.00 0.00 0.00; Cu 1.60 1.31 -1.19; Al -1.26 -2.20 0.00; Al -2.07 1.34 -0.83; Al 2.39 -1.22 -0.91; Al -0.24 0.29 -2.91; Al -0.21 3.51 -0.94; Al -3.45 -1.08 -0.83; Al 0.98 -3.66 -0.91; Al -1.64 -2.14 -2.91; Al 1.14 -2.12 -3.22; Al 2.61 0.27 -3.25"}, "other site 1": {"energy_over_the_lowest_site_eV": 0.276, "place": "0.6 Å from an fcc hollow (above no atom of the second layer)", "nearest_neighbours_A": "1 Cu at 2.37, 2 Al at 2.64", "height_over_the_clean_slab's_outermost_atom_A": 1.46, "most_displaced_atom_of_the_slab": "Cu, by 0.62 Å", "adatom's_Hirshfeld_moment_muB": 0.0, "change_in_the_work_function_eV": 0.03, "atoms_around_the_adatom_A": "Al 0.00 0.00 0.00; Cu -1.45 -0.84 -1.68; Al 2.25 -0.38 -1.33; Al 0.79 2.14 -1.33; Al -2.11 1.69 -1.30; Al 0.41 -2.68 -1.31; Al 0.47 -1.29 -3.64; Al -0.88 1.06 -3.64"}}, "clean_surface": {"work_function_eV": {"r²SCAN+rVV10": 4.12, "PBEsol": 4.08, "RPBE": 3.94}, "top_layer's_d_band_centre_from_the_Fermi_level_eV": {"r²SCAN+rVV10": {"Cu": -3.31}}}, "free_atom": {"moment_muB": {"r²SCAN+rVV10": 1.0, "PBEsol": 1.0, "RPBE": 1.0}}, "run_times": ["r²SCAN+rVV10 relaxation of a bulk metal in the DFT code (1 atoms): 7 s on 8 vCPUs (AMD EPYC).", "r²SCAN+rVV10 relaxation of a clean slab (64 atoms): 128 s on 16 vCPUs (AMD EPYC).", "search for sites and paths on the learned potential PET-MAD-S v1.6.0 (65 atoms): 354 s on 8 vCPUs (Intel Xeon).", "r²SCAN+rVV10 single points that steer the search in the DFT code, 6 runs (65 atoms): 10 to 16 s each on one H100.", "search for sites and paths on the learned potential PET-MAD-S v1.6.0, corrected to the DFT points so far, 4 runs (65 atoms): 447 to 705 s each on 8 vCPUs (AMD EPYC, Intel Xeon).", "r²SCAN+rVV10 points that settle a minimum, and its search for lower states, in the DFT code, 2 runs (65 atoms): 27 to 35 s each on one H100.", "r²SCAN+rVV10 points that settle a saddle, and its search for lower states, in the DFT code, 3 runs (65 atoms): 29 to 43 s each on one H100.", "r²SCAN+rVV10 single point of a clean slab, with the search for lower states, in the DFT code (64 atoms): 20 s on one H100.", "r²SCAN+rVV10 states of a free atom in the DFT code (1 atoms): 222 s on 8 vCPUs (AMD EPYC).", "r²SCAN+rVV10 single points for the adatom's vibrations in the DFT code, 2 runs (65 atoms): 21 to 26 s each on one H100.", "PBEsol relaxation of a bulk metal in the DFT code (1 atoms): 5 s on 8 vCPUs (AMD EPYC).", "PBEsol relaxation of a clean slab, 2 runs (64 atoms): 9 to 14 s each on one H100.", "PBEsol single point of a clean slab, with the search for lower states, in the DFT code (64 atoms): 14 s on one H100.", "PBEsol states of a free atom in the DFT code (1 atoms): 65 s on 8 vCPUs (AMD EPYC).", "PBEsol points that settle a minimum, and its search for lower states, in the DFT code, 2 runs (65 atoms): 29 s each on one H100.", "PBEsol points that settle a saddle, and its search for lower states, in the DFT code, 2 runs (65 atoms): 28 to 37 s each on one H100.", "RPBE relaxation of a bulk metal in the DFT code (1 atoms): 6 s on 8 vCPUs (AMD EPYC).", "RPBE relaxation of a clean slab, 2 runs (64 atoms): 8 to 20 s each on one H100.", "RPBE single point of a clean slab, with the search for lower states, in the DFT code (64 atoms): 14 s on one H100.", "RPBE states of a free atom in the DFT code (1 atoms): 41 s on 8 vCPUs (AMD EPYC).", "RPBE points that settle a minimum, and its search for lower states, in the DFT code, 2 runs (65 atoms): 23 to 40 s each on one H100.", "RPBE points that settle a saddle, and its search for lower states, in the DFT code, 2 runs (65 atoms): 28 to 30 s each on one H100."]}